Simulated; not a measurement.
{"property": "core-level binding energies and their shifts (XPS)", "surface": "bare β-Si₃N₄(0001)", "species": "aniline (aniline), adsorbed whole. 2 of its C are each bonded to 1 Si of the surface; 2 of its C are each bonded to 1 N of the surface; its N is bonded to 1 Si of the surface.", "structure_from": "r²SCAN+rVV10 in our DFT code relaxed it, after a search with a learned potential. It's the lowest structure found in which the adsorbate stays whole, and its reactions, which may lead lower, weren't searched for. In that functional it lies at -4.16 eV from the clean slab and the free adsorbate.", "series": ["Core levels after adsorption of aniline on β-Si₃N₄(0001), changing how the surface is ended"], "slab": "The slab was cut from the bulk crystal, with five atomic planes. Its lowest layers are held at the bulk's places, and their cut bonds are capped with H. Its top was annealed with the learned potential PET-MAD-S 1.6, and r²SCAN+rVV10 then chose among several forms. Here its cell has 45 Si, 61 N, 25 H and 6 C in all, on 1.50 nm², which makes 0.67 of the added species per nm². This is the cleaved face, whose threefold Si and twofold N atoms have states in the gap. The crystal's own narrow channels run straight through the slab, to its held back. The clean face is metastable, as a rearranged form of a slab of 123 atoms lies about 1.5 eV lower in r²SCAN+rVV10.", "definition": "A binding energy is the energy that takes one electron out of that atom's core shell, with the other electrons relaxed and the nuclei held, as in the main line of an X-ray photoelectron spectrum (XPS). It counts from the clean face's vacuum level, with the substrate's own lines held where they are on the clean face, as spectra are aligned in practice. A measured spectrum counts from the sample's Fermi level, and so lies several eV lower, so it's the distances between the lines here, the substrate's included, that compare with one. A shift is this line less the other, so that a positive one is a higher binding energy. Its initial-state part is the change in the depth of the shell's Kohn–Sham level without a hole, and its final-state part is the rest, which is negative where the hole is better screened. Satellites, multiplets and vibrations are left out.", "method": "Plane-wave PAW DFT in VASP 6.6.1, in r²SCAN, HSE06 and PBEsol, all on that one structure, with a cutoff of 450 eV, real-space projectors, Gaussian smearing of 0.05 eV, the Γ point, and the Coulomb kernel cut off across the vacuum. The PAW files are Si_GW, N_GW, H and C. Each energy is the difference of two self-consistent total energies, with and without the hole (ΔSCF). The hole is spherical and has no spin, and the rest of the core is frozen. The runs have no spin. The electron leaves the slab. Our own classical correction turns the thin slab, with a hole in every cell, into a thick solid with one hole. It treats the hole as a charge in a layered dielectric (after Komsa and Pasquarello, Phys. Rev. Lett. 110, 095505, 2013), whose permittivity is the slab's own answer to a field in r²SCAN. With a hole the bands' fillings are held, with few or no empty bands, so VASP's warnings of too few bands and of their order are expected. The energy is minimised until a step gains under 3 meV, or for at most 16 steps (twice, if those still gain over 30), in PBEsol from the ground state's orbitals, and then in each other functional from the last one's. That aims at the state which grows out of the ground state, though where the hole pulls an empty level down, electrons can drift into it. Charges are Bader's, from critic2, and count the hole's own. They're only a rough guide to a shift, since a hole makes its atom's basin swell, and the border between two atoms of one element moves easily. So a species' gain of Bader electrons overstates what the hole draws from the slab, most of all where its atom is bonded to the surface. A bond here is a distance within about 0.4 Å of the sum of two covalent radii.", "scale": "The calculation gives only differences, so each functional is made to match one measured line of each element, which no shift depends on: N 1s at 405.52 eV in NH3 gas (as given by Jana and Herbert, 2023); C 1s at 290.84 eV in CH4 gas (as given by Wang and Chong, 2025); Si 2p3/2 at 107.1 eV in SiH4 gas (our estimate from the 107.3 eV that Ozaki et al., 2016 give for Si 2p, which we take for the doublet's centre).", "known_errors": "Our lab check was on OH, water and small molecules on oxides, half of them on TiO₂. r²SCAN missed 14 measured shifts between two lines of one element in one sample by 0.30 eV on average, or 11% of their mean size (HSE06 by 0.31 eV and PBEsol by 0.29 eV), and by 1.1 at most, and had the right sign in 14 of the 14 of 0.2 eV or more. It missed 4 distances between lines of unlike elements by 0.34 eV on average, or 0.16% (HSE06 by 0.26 eV and PBEsol by 0.53 eV), and by 0.5 at most. That met our own marks. It had no case like this one, with such a species on this sort of substrate, so these values' errors may be larger. On the molecules by which we chose the PAW files, r²SCAN's shifts differed on average from those of all-electron PySCF, whose whole core relaxes, by 0.04 eV for N (1%; 8 molecules; 0.02 eV in the final-state part alone), 0.05 eV for C (1%; 10 molecules; 0.03 eV in the final-state part alone) and 0.18 eV for Si (7%; 6 molecules; 0.11 eV in the final-state part alone). In tests on a few insulators and semiconductors, a line moved by 0.03 eV on average and 0.16 at most with the holes twice as far apart, at the same coverage (21 holes, in PBEsol); by 0.03 eV on average and 0.10 at most with a thicker slab (9 holes, in PBEsol); by 0.01 eV on average and 0.08 at most with a finer k-mesh (15 holes, in PBEsol); by 0.03 eV on average and 0.13 at most with a cutoff of 600 eV and exact projectors (9 holes, in r²SCAN). Between our thin slabs of one compound, the distance of the substrate's own lines from each other varies by up to about 0.4 eV (0.7 in SrTiO₃). No shift of a surface species from a free molecule was checked against measurements, and such a one also has the error of the face's vacuum level. The lines are for this coverage, and include the field of the species in the other cells. In three PBEsol tests outside metals, a quarter of the coverage moved a line by 0.14 to 0.37 eV, or 14 to 27% of the species' change to the vacuum level. A line also depends on its structure: bonds 0.02 Å shorter moved one molecule's Hf 4f by 0.22 eV.", "substrate": {"about": "Its own lines are of a hole on one atom near the clean slab's middle, which is only 3 Å under its outermost atoms, moved by their initial-state shifts to the mean of that element's atoms there.", "binding_energy_eV": {"Si 2p3/2": {"r²SCAN": 106.81, "HSE06": 106.81, "PBEsol": 106.73}, "N 1s": {"r²SCAN": 402.64, "HSE06": 402.66, "PBEsol": 402.81}}, "standard_deviation_of_those_atoms'_levels_in_r²SCAN_eV": {"Si": 0.15, "N": 0.25}, "electronic_permittivity_in_the_slab's_middle_in_r²SCAN": 4.3, "change_of_the_vacuum_level_from_the_clean_face's_in_r²SCAN_eV": -1.14}, "lines": [{"line": "N 1s", "atom": "N1", "which_is": "N in aniline, bonded to 2 H and C, and to Si of the surface", "atoms_like_it_with_itself": 1, "bond_lengths_ang": {"H": [1.02, 1.03], "C": [1.46], "surface Si": [1.88]}, "height_over_the_clean_face's_outermost_heavy_atom_ang": 1.3, "binding_energy_eV": {"r²SCAN": 407.32, "HSE06": 407.37, "PBEsol": 407.28}, "shifts": [{"from": "the substrate's own line", "eV": {"r²SCAN": 4.68, "HSE06": 4.71, "PBEsol": 4.47}, "initial-state_part_in_r²SCAN_eV": 3.79, "final-state_part_in_r²SCAN_eV": 0.89}, {"from": "free aniline's N bonded to 2 H and C", "eV": {"r²SCAN": 2.03, "HSE06": 2.09, "PBEsol": 1.98}, "initial-state_part_in_r²SCAN_eV": 3.46, "final-state_part_in_r²SCAN_eV": -1.43}], "in_r²SCAN": {"bader_charge_without_and_with_the_hole_e": [-1.43, -1.35], "species'_gain_of_bader_electrons_with_the_hole": 0.28, "correction_for_the_hole's_images_already_included_eV": 2.03}}, {"line": "C 1s", "atom": "C2", "which_is": "C in aniline, bonded to H and 2 C, and to N of the surface", "atoms_like_it_with_itself": 1, "bond_lengths_ang": {"H": [1.09], "C": [1.55, 1.57], "surface N": [1.49]}, "height_over_the_clean_face's_outermost_heavy_atom_ang": 1.0, "binding_energy_eV": {"r²SCAN": 291.72, "HSE06": 291.78, "PBEsol": 291.79}, "shifts": [{"from": "free aniline's C bonded to H and 2 C (the one at 289.69 eV in r²SCAN, 1.39 and 1.39 Å from its heavy neighbours)", "eV": {"r²SCAN": 2.03, "HSE06": 2.03, "PBEsol": 2.02}, "initial-state_part_in_r²SCAN_eV": 3.09, "final-state_part_in_r²SCAN_eV": -1.06}], "in_r²SCAN": {"bader_charge_without_and_with_the_hole_e": [0.41, -0.63], "species'_gain_of_bader_electrons_with_the_hole": 0.74, "correction_for_the_hole's_images_already_included_eV": 2.01}}, {"line": "C 1s", "atom": "C3", "which_is": "C in aniline, bonded to H and 2 C, and to N of the surface", "atoms_like_it_with_itself": 1, "bond_lengths_ang": {"H": [1.1], "C": [1.46, 1.57], "surface N": [1.54]}, "height_over_the_clean_face's_outermost_heavy_atom_ang": 1.1, "binding_energy_eV": {"r²SCAN": 292.09, "HSE06": 292.16, "PBEsol": 292.13}, "shifts": [{"from": "free aniline's C bonded to H and 2 C (the one at 289.86 eV in r²SCAN, 1.39 and 1.40 Å from its heavy neighbours)", "eV": {"r²SCAN": 2.22, "HSE06": 2.25, "PBEsol": 2.18}, "initial-state_part_in_r²SCAN_eV": 3.31, "final-state_part_in_r²SCAN_eV": -1.09}], "in_r²SCAN": {"bader_charge_without_and_with_the_hole_e": [0.33, -0.74], "species'_gain_of_bader_electrons_with_the_hole": 0.68, "correction_for_the_hole's_images_already_included_eV": 2.01}}, {"line": "C 1s", "atom": "C4", "which_is": "C in aniline, bonded to H and 2 C, and to Si of the surface", "atoms_like_it_with_itself": 1, "bond_lengths_ang": {"H": [1.09], "C": [1.55, 1.57], "surface Si": [1.84]}, "height_over_the_clean_face's_outermost_heavy_atom_ang": 1.2, "binding_energy_eV": {"r²SCAN": 290.01, "HSE06": 290.08, "PBEsol": 290.18}, "shifts": [{"from": "free aniline's C bonded to H and 2 C (the one at 290.07 eV in r²SCAN, 1.39 and 1.39 Å from its heavy neighbours)", "eV": {"r²SCAN": -0.06, "HSE06": -0.06, "PBEsol": 0.04}, "initial-state_part_in_r²SCAN_eV": 1.24, "final-state_part_in_r²SCAN_eV": -1.3}], "in_r²SCAN": {"bader_charge_without_and_with_the_hole_e": [-0.65, -1.29], "species'_gain_of_bader_electrons_with_the_hole": 0.44, "correction_for_the_hole's_images_already_included_eV": 2.01}}, {"line": "C 1s", "atom": "C5", "which_is": "C in aniline, bonded to H and 2 C, and to Si of the surface", "atoms_like_it_with_itself": 1, "bond_lengths_ang": {"H": [1.09], "C": [1.47, 1.57], "surface Si": [1.95]}, "height_over_the_clean_face's_outermost_heavy_atom_ang": 1.5, "binding_energy_eV": {"r²SCAN": 290.3, "HSE06": 290.36, "PBEsol": 290.42}, "shifts": [{"from": "free aniline's C bonded to H and 2 C (the one at 290.08 eV in r²SCAN, 1.39 and 1.39 Å from its heavy neighbours)", "eV": {"r²SCAN": 0.22, "HSE06": 0.21, "PBEsol": 0.29}, "initial-state_part_in_r²SCAN_eV": 1.6, "final-state_part_in_r²SCAN_eV": -1.38}], "in_r²SCAN": {"bader_charge_without_and_with_the_hole_e": [-0.56, -1.32], "species'_gain_of_bader_electrons_with_the_hole": 0.42, "correction_for_the_hole's_images_already_included_eV": 2.04}}, {"line": "C 1s", "atom": "C6", "which_is": "C in aniline, bonded to 2 C and N", "atoms_like_it_with_itself": 1, "bond_lengths_ang": {"C": [1.34, 1.46], "N": [1.46]}, "height_over_the_clean_face's_outermost_heavy_atom_ang": 1.5, "binding_energy_eV": {"r²SCAN": 291.15, "HSE06": 291.23, "PBEsol": 291.24}, "shifts": [{"from": "free aniline's C bonded to N and 2 C", "eV": {"r²SCAN": -0.19, "HSE06": -0.18, "PBEsol": -0.16}, "initial-state_part_in_r²SCAN_eV": 1.39, "final-state_part_in_r²SCAN_eV": -1.58}], "in_r²SCAN": {"bader_charge_without_and_with_the_hole_e": [0.07, -0.9], "species'_gain_of_bader_electrons_with_the_hole": 0.4, "correction_for_the_hole's_images_already_included_eV": 2.03}}, {"line": "C 1s", "atom": "C7", "which_is": "C in aniline, bonded to H and 2 C", "atoms_like_it_with_itself": 1, "bond_lengths_ang": {"H": [1.08], "C": [1.34, 1.47]}, "height_over_the_clean_face's_outermost_heavy_atom_ang": 1.7, "binding_energy_eV": {"r²SCAN": 290.57, "HSE06": 290.66, "PBEsol": 290.62}, "shifts": [{"from": "free aniline's C bonded to H and 2 C (the one at 289.86 eV in r²SCAN, 1.39 and 1.40 Å from its heavy neighbours)", "eV": {"r²SCAN": 0.7, "HSE06": 0.75, "PBEsol": 0.67}, "initial-state_part_in_r²SCAN_eV": 1.97, "final-state_part_in_r²SCAN_eV": -1.27}], "in_r²SCAN": {"bader_charge_without_and_with_the_hole_e": [0.17, -1.2], "species'_gain_of_bader_electrons_with_the_hole": 0.37, "correction_for_the_hole's_images_already_included_eV": 2.06}}, {"line": "Si 2p3/2", "atom": "Si8", "which_is": "surface Si bonded to 3 N, and to N of the species", "atoms_like_it_with_itself": 1, "bond_lengths_ang": {"N": [1.61, 1.73, 1.77], "species N": [1.88]}, "height_over_the_clean_face's_outermost_heavy_atom_ang": -0.3, "binding_energy_eV": {"r²SCAN": 106.93, "HSE06": 106.96, "PBEsol": 106.86}, "shifts": [{"from": "the substrate's own line", "eV": {"r²SCAN": 0.12, "HSE06": 0.15, "PBEsol": 0.13}, "initial-state_part_in_r²SCAN_eV": 0.09, "final-state_part_in_r²SCAN_eV": 0.03}], "in_r²SCAN": {"bader_charge_without_and_with_the_hole_e": [3.04, 2.95], "correction_for_the_hole's_images_already_included_eV": 1.87}}, {"line": "N 1s", "atom": "N9", "which_is": "surface N bonded to 2 Si, and to C of the species", "atoms_like_it_with_itself": 2, "bond_lengths_ang": {"Si": [1.7, 1.7], "species C": [1.49]}, "height_over_the_clean_face's_outermost_heavy_atom_ang": -0.3, "binding_energy_eV": {"r²SCAN": 402.95, "HSE06": 402.99, "PBEsol": 403.15}, "shifts": [{"from": "the substrate's own line", "eV": {"r²SCAN": 0.32, "HSE06": 0.33, "PBEsol": 0.34}, "initial-state_part_in_r²SCAN_eV": 0.11, "final-state_part_in_r²SCAN_eV": 0.21}], "in_r²SCAN": {"bader_charge_without_and_with_the_hole_e": [-1.91, -1.52], "range_of_the_like_atoms'_initial-state_shifts_from_this_one_eV": [0.0, 0.31], "correction_for_the_hole's_images_already_included_eV": 1.89}}, {"line": "Si 2p3/2", "atom": "Si10", "which_is": "surface Si bonded to 3 N, and to C of the species", "atoms_like_it_with_itself": 2, "bond_lengths_ang": {"N": [1.7, 1.73, 1.77], "species C": [1.84]}, "height_over_the_clean_face's_outermost_heavy_atom_ang": -0.3, "binding_energy_eV": {"r²SCAN": 106.92, "HSE06": 106.94, "PBEsol": 106.85}, "shifts": [{"from": "the substrate's own line", "eV": {"r²SCAN": 0.11, "HSE06": 0.13, "PBEsol": 0.13}, "initial-state_part_in_r²SCAN_eV": 0.14, "final-state_part_in_r²SCAN_eV": -0.03}], "in_r²SCAN": {"bader_charge_without_and_with_the_hole_e": [2.99, 2.71], "range_of_the_like_atoms'_initial-state_shifts_from_this_one_eV": [0.0, 0.29], "correction_for_the_hole's_images_already_included_eV": 1.88}}], "agreement_of_the_functionals": {"shifts_whose_sign_they_agree_on": 10, "shifts_whose_sign_they_disagree_on": 0, "other_shifts_within_0.1_eV_of_zero_in_one_or_more": 1, "their_mean_span": "0.07 eV, or 6% of the shifts' mean size"}, "clean_face's_top_atoms'_binding_energies_in_r²SCAN_eV": ["N bonded to 3 Si, 0.0 Å deep: 404.16", "Si bonded to 3 N, 0.5 Å deep: 107.24", "N bonded to 2 Si, 0.2 Å deep: 401.74", "Si bonded to 4 N, 1.6 Å deep: 106.64", "N bonded to 3 Si, 1.7 Å deep: 402.12", "N bonded to 3 Si, 1.7 Å deep: 402.98"], "structure": {"about": "In Å, with z along the outward normal. The atoms with lines are numbered, and the rest of the species and the slab's nearest atoms follow.", "cell_ang": [[13.158, 0.0, 0.0], [-6.579, 11.395, 0.0], [0.0, 0.0, 20.0]], "atoms": ["N1 0.00 0.00 0.00", "C2 -3.13 -2.99 -0.24", "C3 -0.51 -2.37 -0.15", "C4 -1.65 -3.45 -0.11", "C5 -3.45 -1.52 0.22", "C6 -1.01 -1.04 0.20", "C7 -2.27 -0.67 0.43", "Si8 -0.47 0.83 -1.62", "N9 -3.69 -2.92 -1.62", "Si10 -0.78 -4.06 -1.61", "H 0.97 -0.34 -0.01", "H -0.05 0.74 0.70", "H -2.47 0.36 0.69", "H -4.15 -1.47 1.06", "H -3.71 -3.70 0.35", "H -1.56 -4.07 0.78", "H 0.26 -2.66 0.58", "N 0.10 -2.58 -1.55", "N -2.06 1.06 -1.59", "Si -3.36 -3.83 -3.01", "N -1.66 -4.10 -3.07", "Si -4.39 -1.37 -1.49", "N 0.14 -0.10 -2.95", "N 0.33 -5.40 -1.31", "N 0.37 2.36 -1.30", "N 2.74 0.85 -1.48", "N -4.05 -0.50 -2.94", "Si -0.52 -6.84 -1.75", "Si -0.37 0.66 -4.44", "N -3.81 -2.91 -4.43", "N -4.07 -5.37 -2.96", "Si -0.69 -3.95 -4.47", "Si -3.01 0.93 -2.93", "Si 2.02 2.27 -1.75", "N -6.19 -1.54 -1.29", "Si -0.48 3.77 -1.77", "N -2.11 -6.74 -1.50", "Si 1.98 -5.40 -1.78", "Si 0.77 -1.72 -2.90", "N -6.38 -3.87 -3.02", "N 0.34 2.26 -4.42"]}, "run_times": ["the ground state of a slab in VASP, in PBEsol and then r²SCAN and then HSE06, with its answer to a field (137 atoms): 1,074 s on 16 vCPUs (Intel Xeon).", "a core hole of a slab in VASP, in PBEsol and then r²SCAN and then HSE06, 10 runs (137 atoms): 573 to 1,044 s each on 16 vCPUs (AMD EPYC, Intel Xeon)."]}